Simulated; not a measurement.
{"film": "amorphous In₂O₃", "defect": "none", "method": "Plane-wave PAW DFT in VASP 6.6.1, with the potentials In_d, Ga_d_GW, Zn, O and H, at 450 eV, in a periodic amorphous cell of about 72 metal atoms, made self-consistent at the one k-point (¼, ¼, ¼). Each run begins with a rough one in PBEsol, which in a charged cell gives a BRMIX warning, as it starts from neutral atoms. Every run is a single point at a structure that r²SCAN relaxed in our DFT code, in a cell that a learned potential had quenched. r²SCAN and LAK are meta-GGAs, and HSE06 is a screened hybrid. A shift is a core electron's binding energy, as XPS sees it, less its element's mean in the perfect cell. An initial-state shift has no hole, and is that of the depth of r²SCAN's 1s level, for the metals too. A shift with the hole comes from the cost in total energy of taking an electron from one atom's O 1s, In 3d, Ga 2p or Zn 2p shell and out of the cell, while the valence electrons relax, without spin, and the atoms and the other core electrons are held. That cost less the 1s level's depth is set against its mean over eight O, or two atoms of that metal, drawn at random from the perfect cell, and the difference is added to the initial-state shift. So a cell's drawn atoms of one element have the same mean shift in every method, and the methods' agreement on the metals is partly by construction. The crystals were relaxed in r²SCAN in VASP, and then run likewise. In, Ga and Zn count as bonded to O within 2.65, 2.35 and 2.5 Å, and to H within 2.45, 2.2 and 2.25, and H to O within 1.3.", "film's_making": "The film is modelled by 7 cubic, periodic and stoichiometric cells of 180 atoms, with no surface and no hydrogen of their own. A learned potential cooled each from a melt, at 30 K/ps from 1,900 to 700 K, at no pressure. Most compositions were cooled more slowly, but those like this one then tend to crystallise. 5 more of this film's cells were dropped for beginning to crystallise. r²SCAN relaxed the cells to zero pressure, though a cube keeps a shear stress of about 1 GPa, and aged them: it put a vacancy (neutral, and +2) or a proton at each O, or a hydride beside each metal atom, relaxed, undid that and relaxed again, and kept any form that was over 0.04 eV lower with no O–O or metal–metal bond. A wider search can still find lower ones. A sputtered or ALD film isn't made so, and its structure may differ.", "known_errors": "An initial-state shift can have the wrong sign beside a defect: in our first 450 or so defects, r²SCAN's hole added 0.4 to 1.0 eV at a hydroxyl, and took 0.3 to 1.0 eV from a metal with trapped electrons, 0.2 ± 0.1 from a hydride's metal and 0.1 ± 0.2 from an O beside a vacancy. Beside a charged defect that was alone, with no free carriers, the shifts would be roughly 0.2 eV higher for each positive charge and lower for each negative one, which can be 100% of them, and that isn't added. The few drawn atoms leave the zero of the shifts with a hole unsure by about 0.04 eV, or 8% of a shift of 0.5 eV. In five defects' cells, a cutoff of 600 eV or four k-points moved r²SCAN's shifts by at most 0.01 eV, or 2% of their mean size. Between gases, such shifts were within about 5% of those of PySCF with all electrons, though each metal had only two or three gases. No larger cell was tried, and no second code has repeated a film.", "lab_check": "Against hydroxyls' measured O 1s shifts in eight crystalline hydroxides and oxyhydroxides, r²SCAN's were 14% (0.16 eV) off on average, mostly too small, which passes our bar of 25%. LAK's and HSE06's were 12% off. In amorphous InGaZnO₄, ZnGa₂O₄ and ZnAl₂O₄, seven separations of O 1s from a metal's line, less the same in that metal's own oxide, were 92% (0.23 eV) off in r²SCAN, which misses that bar, though the sources themselves scatter by 0.1 to 0.3 eV. The shifts of metal–metal bonds in GaSe and InSe had the right sign and were 33% too small, but are too few for a test. No shift at a vacancy or a hydride was checked.", "series": "XPS shifts: perfect cells of amorphous In₂O₃", "cell": {"name": "cell 4", "atoms": "In72 O108", "side_Å": 13.44, "film's_density_g/cm³": 6.77}, "atoms": [{"line": "In 3d of atom 8", "neighbours": "O at 2.14, 2.14, 2.15, 2.20, 2.24 and 2.41 Å; nearest metal In at 3.34 Å", "initial-state_shift_in_r²SCAN_eV": -0.12, "shift_with_the_hole_eV": {"r²SCAN": -0.13, "LAK": -0.14, "HSE06": -0.14}}, {"line": "In 3d of atom 25", "neighbours": "O at 2.09, 2.13, 2.14, 2.16, 2.28 and 2.60 Å; nearest metal In at 3.23 Å", "initial-state_shift_in_r²SCAN_eV": 0.12, "shift_with_the_hole_eV": {"r²SCAN": 0.13, "LAK": 0.14, "HSE06": 0.14}}, {"line": "O 1s of atom 87", "neighbours_(and_how_many_O_each_metal_has)": "In at 2.11 Å (5 O), In at 2.13 Å (6 O), In at 2.16 Å (6 O), In at 2.44 Å (5 O)", "initial-state_shift_in_r²SCAN_eV": 0.1, "shift_with_the_hole_eV": {"r²SCAN": 0.03, "LAK": 0.02, "HSE06": 0.03}}, {"line": "O 1s of atom 101", "neighbours_(and_how_many_O_each_metal_has)": "In at 2.06 Å (5 O), In at 2.07 Å (6 O), In at 2.12 Å (6 O)", "initial-state_shift_in_r²SCAN_eV": -0.53, "shift_with_the_hole_eV": {"r²SCAN": -0.46, "LAK": -0.46, "HSE06": -0.49}}, {"line": "O 1s of atom 105", "neighbours_(and_how_many_O_each_metal_has)": "In at 2.12 Å (5 O), In at 2.15 Å (6 O), In at 2.19 Å (5 O), In at 2.20 Å (5 O)", "initial-state_shift_in_r²SCAN_eV": 0.51, "shift_with_the_hole_eV": {"r²SCAN": 0.5, "LAK": 0.51, "HSE06": 0.53}}, {"line": "O 1s of atom 125", "neighbours_(and_how_many_O_each_metal_has)": "In at 2.09 Å (6 O), In at 2.15 Å (5 O), In at 2.17 Å (5 O), In at 2.22 Å (6 O)", "initial-state_shift_in_r²SCAN_eV": 0.03, "shift_with_the_hole_eV": {"r²SCAN": 0.08, "LAK": 0.06, "HSE06": 0.09}}, {"line": "O 1s of atom 126", "neighbours_(and_how_many_O_each_metal_has)": "In at 2.08 Å (6 O), In at 2.13 Å (6 O), In at 2.27 Å (5 O), In at 2.29 Å (6 O)", "initial-state_shift_in_r²SCAN_eV": 0.21, "shift_with_the_hole_eV": {"r²SCAN": 0.16, "LAK": 0.17, "HSE06": 0.17}}, {"line": "O 1s of atom 131", "neighbours_(and_how_many_O_each_metal_has)": "In at 2.07 Å (5 O), In at 2.14 Å (5 O), In at 2.18 Å (5 O), In at 2.33 Å (6 O)", "initial-state_shift_in_r²SCAN_eV": 0.24, "shift_with_the_hole_eV": {"r²SCAN": 0.25, "LAK": 0.24, "HSE06": 0.26}}, {"line": "O 1s of atom 132", "neighbours_(and_how_many_O_each_metal_has)": "In at 2.11 Å (6 O), In at 2.11 Å (6 O), In at 2.16 Å (6 O), In at 2.35 Å (6 O)", "initial-state_shift_in_r²SCAN_eV": 0.03, "shift_with_the_hole_eV": {"r²SCAN": 0.06, "LAK": 0.05, "HSE06": 0.05}}, {"line": "O 1s of atom 151", "neighbours_(and_how_many_O_each_metal_has)": "In at 2.06 Å (6 O), In at 2.07 Å (5 O), In at 2.23 Å (6 O)", "initial-state_shift_in_r²SCAN_eV": -0.26, "shift_with_the_hole_eV": {"r²SCAN": -0.27, "LAK": -0.24, "HSE06": -0.28}}], "initial-state_shifts_of_all_its_atoms_in_r²SCAN_eV": {"In": {"atoms": 72, "standard_deviation": 0.25, "least": -0.61, "most": 0.58, "mean_by_neighbours,_where_three_or_more_have_them": {"the 30 with 5 O": 0.11, "the 40 with 6 O": -0.08}}, "O": {"atoms": 108, "standard_deviation": 0.32, "least": -0.93, "most": 0.6, "mean_by_neighbours,_where_three_or_more_have_them": {"the 32 with In3": -0.27, "the 75 with In4": 0.11}}}, "mean_binding_energy_of_O_1s_less_a_metal_line's,_less_the_same_in_its_crystalline_oxide_eV": {"In 3d, against In₂O₃": {"r²SCAN": -0.09, "LAK": -0.11, "HSE06": -0.1}}, "mean_seconds_for_one_hole_on_16_vCPUs,_with_the_last_two_starting_from_r²SCAN's_orbitals": {"the start in PBEsol": 240, "r²SCAN": 383, "LAK": 522, "HSE06": 2169}, "run_times": ["r²SCAN ground state, with core levels and field gradients, in VASP (180 atoms): 721 s on 16 vCPUs (AMD EPYC).", "single points with a core hole in r²SCAN, then LAK, then HSE06, in VASP, 10 runs (180 atoms): 2,003 to 4,299 s each on 16 vCPUs (AMD EPYC, Intel Xeon).", "LAK ground state, with core levels and field gradients, in VASP (180 atoms): 908 s on 16 vCPUs (AMD EPYC).", "HSE06 ground state, with core levels and field gradients, in VASP (180 atoms): 2,913 s on 16 vCPUs (AMD EPYC)."]}